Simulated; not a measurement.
{"formula": "UPtSn", "space_group": "F-43m", "property": "Bader charges", "method": {"name": "r²SCAN, with Bader's analysis of the density", "program": "our DFT code", "known_error": "In our tests on over 100 crystals, our DFT code's and VASP's mean charges of an element differed by 0.01 e in the median, and by about 0.3 e at most, in perchlorates, where our DFT code's match a calculation with all the electrons."}, "notes": ["A Bader charge is not an oxidation state: in a salt it's usually smaller, and in an alloy it also counts how the atoms share the space.", "Our own script averages the atoms' charges, and gives any maximum of the density on a bond between two like atoms of a non-metal or metalloid to those atoms.", "Electrons between the atoms, as in an electride, count as an atom's unless the density has a maximum there.", "The values leave out spin–orbit coupling.", "The remaining notes are on the crystal's structure and ground state.", "A partly filled 5f shell has several states in r²SCAN, and a calculation can end in one that is up to 0.1 eV per atom above the lowest, with another gap and another ranking of the magnetic orders. In our tests, r²SCAN's volumes for metals with moments on uranium ran from 4% too small to 7% too large.", "DFT can miss strong correlation in the 5f bands of uranium, so the real states at the Fermi level may be quite different.", "r²SCAN can give a metal moments that are too large, or that the real one lacks, and can choose the wrong order."], "caution": "The crystal's structure or ground state is in some doubt; see the notes after the results.", "values": {"mean_charges_e": {"U": 1.66, "Pt": -1.61, "Sn": -0.04}, "mean_basin_volumes_Å3": {"U": 22.3, "Pt": 26.2, "Sn": 25.6}}, "structure": {"cell": {"a": 6.665}, "sites": [["U", "4a", 0, 0, 0], ["Pt", "4c", 0.25, 0.25, 0.25], ["Sn", "4b", 0.5, 0.5, 0.5]], "relaxed_in": "r²SCAN", "starting_structure": "a measured one from the Crystallography Open Database"}, "ground_state": {"method": "r²SCAN", "program": "our DFT code", "energy_above_hull_meV_per_atom": 0, "magnetic_order": "antiferromagnetic"}, "notes_on_the_results": {"notes": ["The remaining notes are on the crystal's structure and ground state.", "The ground state's moments on uranium are the spins alone, without the orbital moments that spin–orbit coupling brings. The real moments on uranium, and their order, may be quite different, and in many such metals they vanish.", "In its magnetic order, a distortion strains the crystal by up to 0.3%, which is averaged out in the structure that is given.", "Spin–orbit coupling takes the ground state's density of states at the Fermi level from 0.31 to 0.00 per eV per atom."]}, "run_times": {"this_property": ["Our DFT code, r²SCAN single point with Bader charges (12 atoms, 288 k-points, spin-polarised): 54 s on 16 vCPUs (AMD EPYC)."]}}